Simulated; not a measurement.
{"formula": "FeZr4S8", "space_group": "C2/m", "property": "Bader charges", "method": {"name": "r²SCAN, with Bader's analysis of the density", "program": "our DFT code", "known_error": "In our tests on over 100 crystals, our DFT code's and VASP's mean charges of an element differed by 0.01 e in the median, and by about 0.3 e at most, in perchlorates, where our DFT code's match a calculation with all the electrons."}, "notes": ["Sites are numbered by element in the order of the structure's list, and are given only where an element's atoms differ by 0.05 e or more.", "A Bader charge is not an oxidation state: in a salt it's usually smaller, and in an alloy it also counts how the atoms share the space.", "Our own script averages the atoms' charges, and gives any maximum of the density on a bond between two like atoms of a non-metal or metalloid to those atoms.", "Electrons between the atoms, as in an electride, count as an atom's unless the density has a maximum there.", "The remaining notes are on the crystal's structure and ground state.", "Without a U, r²SCAN can turn an insulating sulfide or selenide with moments into a metal, as r²SCAN did GaV₄S₈ in our tests, though most such metals had no gap in HSE06 either.", "r²SCAN can give a metal moments that are too large, or that the real one lacks, and can choose the wrong order.", "r²SCAN puts the magnetic metals Cr, Fe and Co too low in energy beside many of their compounds, so this crystal's energy above the hull may be too high."], "structure": {"cell": {"a": 11.753, "b": 7.29, "c": 8.593, "beta": 132.88}, "sites": [["Fe", "2a", 0, 0, 0], ["Zr", "4h", 0, 0.2556, 0.5], ["Zr", "4i", 0.258, 0, 0.0036], ["S", "4i", 0.0374, 0, 0.3275], ["S", "4i", 0.4537, 0, 0.6634], ["S", "8j", 0.2041, 0.2437, 0.1663]], "relaxed_in": "r²SCAN", "starting_structure": "a guess, made by putting other elements into another crystal's structure, and relaxing or resizing it with learned potentials"}, "values": {"mean_charges_e": {"Fe": 0.97, "Zr": 2.07, "S": -1.16}, "charges_of_unlike_sites_e": {"S1": -1.18, "S2": -1.11, "S3": -1.17}, "mean_basin_volumes_Å3": {"Fe": 11.3, "Zr": 12.6, "S": 26.0}}, "ground_state": {"method": "r²SCAN", "program": "our DFT code", "energy_above_hull_meV_per_atom": 27, "magnetic_order": "antiferromagnetic"}, "run_times": {"this_property": ["Our DFT code, r²SCAN single point with Bader charges (26 atoms, 180 k-points, spin-polarised): 2.1 min on 16 vCPUs (AMD EPYC)."]}}